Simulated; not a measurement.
{"formula": "Ag4Bi3InS8", "space_group": "R-3m", "property": "relaxed structure and formation energy", "method": {"name": "r²SCAN", "program": "dft", "known_error": "On compounds other than oxides and halides in our tests, it missed measured formation enthalpies by 0.06 eV per atom and volumes by 1.6% on average. Its competing phases and elements may have used any of our builds. Put on one zero, their energies agreed within 0.13 meV per atom in nine of ten, but about one magnetic run in fifty ended in another state."}, "notes": ["The values with spin–orbit coupling rest on a further run, with no atom moved. All the others leave it out. In our tests on four compounds of Pb, formation energies lay 0.12 eV per atom below measured enthalpies on average without the coupling, and 0.03 below with it.", "The hull is built from a list of measured and predicted phases of these elements, in the same method. Most of those were relaxed by a learned potential and then loosely by DFT, which in a few left the potential's cell as it was.", "In our tests the cohesive energies of 22 transition metals missed by 0.4 eV per atom on average, and a compound carries its elements' errors in proportion.", "Without spin–orbit coupling, which lowers free atoms of Tl, Pb, Bi and Po, the cohesive energy is too high.", "The states at the Fermi level are averaged over about 0.1 eV.", "A label such as Ag1 counts that element's sites, in the structure's order.", "Our list of phases has no other structure of this formula, so none was compared.", "r²SCAN puts Cu's and Ag's filled d levels too high, so such a compound's gap is typically 0.6 to 1.1 eV too narrow, and can close."], "structure": {"cell": {"a": 7.938, "c": 19.074}, "sites": [["Ag", "3a", 0, 0, 0], ["Ag", "9e", 0.5, 0, 0], ["Bi", "9d", 0.5, 0, 0.5], ["In", "3b", 0, 0, 0.5], ["S", "6c", 0, 0, 0.2526], ["S", "18h", 0.1592, 0.8408, 0.5831]], "relaxed_in": "r²SCAN", "before_relaxation": {"source": "a calculated one from the Alexandria database", "space_group": "C2/m", "cell": {"a": 13.446, "b": 8.016, "c": 8.031, "beta": 124.99}, "sites": [["Ag", "2a", 0, 0, 0], ["Ag", "2b", 0, 0.5, 0], ["Ag", "4f", 0.25, 0.25, 0.5], ["Bi", "2c", 0, 0, 0.5], ["Bi", "4e", 0.25, 0.25, 0], ["In", "2d", 0, 0.5, 0.5], ["S", "4i", 0.2381, 0, 0.2401], ["S", "4i", 0.2564, 0, 0.7557], ["S", "8j", 0.0071, 0.2678, 0.2717]]}}, "values": {"formation_energy_eV_per_atom": -0.356, "energy_above_hull_meV_per_atom": 28, "cohesive_energy_eV_per_atom": 3.13, "band_gap_eV": 0.0, "states_at_fermi_level_per_eV_per_atom": 0.04, "unenhanced_sommerfeld_coefficient_mJ_per_K2_per_mol_of_atoms": 0.1, "density_g_per_cm3": 6.84, "volume_Å3_per_atom": 21.68, "magnetic_order": "none", "formation_energy_with_spin_orbit_eV_per_atom": -0.297, "band_gap_with_spin_orbit_eV": 0.0, "states_at_fermi_level_with_spin_orbit_per_eV_per_atom": 0.04, "dimensions_of_bonding": 3, "is_polar": false, "nearest_neighbours_Å": {"In–S": 2.7, "Ag–S": 2.75, "Bi–S": 2.82}, "neighbours": {"Ag1": "6 S at 2.88 Å [AgS₆ octahedron]", "Ag2": "6 S (4 at 2.75 and 2 at 2.76 Å) [AgS₆ octahedron]", "Bi": "6 S (2 at 2.82 and 4 at 2.83 Å) [BiS₆ octahedron, angles 86 to 94°]", "In": "6 S at 2.70 Å [InS₆ octahedron]", "S1": "3 Ag at 2.76 Å and 3 Bi at 2.82 Å", "S2": "1 In at 2.70 Å, 3 Ag (2 at 2.75 and 1 at 2.88 Å) and 2 Bi at 2.83 Å"}, "shortest_distances_of_other_pairs_Å": {"Ag–Bi": 3.92, "Ag–In": 3.92, "Ag–Ag": 3.97, "Bi–Bi": 3.97, "Bi–In": 3.97}, "lowest_mixture_of_other_formulas": [{"formula": "AgBiS2", "space_group": "P3_121", "share_of_atoms": 0.75, "formation_energy_eV_per_atom": -0.32, "structure_is_from": "our own calculations"}, {"formula": "AgInS2", "space_group": "I-42d", "share_of_atoms": 0.25, "formation_energy_eV_per_atom": -0.576, "structure_is_from": "the Materials Project"}], "energy_above_that_mixture_meV_per_atom": 28}, "notes_on_the_results": {"notes": ["DFT reaches this structure both by itself and after a learned potential has taken the relaxation's first steps. No distortion of lower symmetry was looked for, except any that an order of spins or orbitals brings, so the crystal may be unstable against one.", "The crystal's relaxation began in space group C2/m with 16 atoms in the primitive cell, and ended within 0.03 Å of the higher symmetry of space group R-3m.", "Through its 6 S, Ag1 shares edges with 6 Ag and 6 Bi, and corners with 6 In. Through its 6 S, Ag2 shares edges with 6 Ag, 4 Bi and 2 In, and corners with 6 Bi. Through its 6 S, Bi shares edges with 6 Ag, 4 Bi and 2 In, and corners with 6 Ag. Through its 6 S, In shares edges with 6 Ag and 6 Bi, and corners with 6 Ag.", "The formation energy is relative to fcc Ag, rhombohedral Bi, tetragonal In and orthorhombic S₈.", "No lower state came from starting with parallel spins.", "It has no gap, as the valence and conduction bands overlap, by at least 0.29 eV.", "With spin–orbit coupling it has no gap, as the valence and conduction bands overlap by at least 0.29 eV. Without it there is none, as they overlap by at least 0.29 eV. The two overlaps come from different k-points, so a change in them needn't all be the coupling's."]}, "run_times": {"relaxation_and_ground_state": ["The learned potential PET-MAD, first guess at the structure, which DFT may not use (16 atoms): 10 s on 4 vCPUs (Intel Xeon).", "r²SCAN single point, 2 runs (16 atoms, 3×3×3 k-mesh, spin-polarised): 14 to 22 s each on 4 vCPUs (AMD EPYC).", "r²SCAN single point, 4 runs (16 atoms): from 8 s (128 k-points) to 16 s (105 k-points, spin-polarised, light settings) on 16 vCPUs (AMD EPYC), summing to 42 s.", "r²SCAN relaxation, 6 runs (16 atoms): from 7 s (3×3×3 k-mesh, 4 steps) to 51 s (700 k-points, 2 steps) on 16 vCPUs (AMD EPYC), summing to 2.9 min.", "r²SCAN single point with band energies, 2 runs (16 atoms, 5×5×5 k-mesh): 12 s (bands at 17 k-points) and 21 s (bands at 164 k-points) on 16 vCPUs (AMD EPYC).", "r²SCAN single point with density of states (16 atoms, 60 k-points, 480-point k-mesh for the density of states): 26 s on 16 vCPUs (AMD EPYC).", "r²SCAN+SOC single point with density of states (16 atoms, 60 k-points, 480-point k-mesh for the density of states): 58 s on 16 vCPUs (AMD EPYC).", "r²SCAN+SOC single point with band energies (16 atoms, 60 k-points, bands at 10 k-points): 23 s on 16 vCPUs (AMD EPYC).", "Together these used 99 vCPU-minutes."]}}